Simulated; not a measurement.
{"formula": "Ba6Pd2PtAu", "space_group": "R3", "property": "electric field gradients and quadrupole couplings", "method": {"name": "r²SCAN", "program": "our DFT code", "known_error": "These runs use's own PAW data, which differ from the ground state's."}, "notes": ["The gradients are for atoms at rest. Vzz is the tensor's principal value of largest size. A coupling is the size of eQVzz/h, for the isotope's tabulated quadrupole moment Q (Stone, IAEA, INDC(NDS)-0833, 2021). A site's number counts its element's sites in the structure's order.", "Spin–orbit coupling is left out, which can move the gradients at and beside Pt and Au. In our tests it moved some heavy elements' by next to nothing, and Bi's in Bi₂Se₃ by over half.", "We haven't compared a gradient at Pt with measurement, so the known error doesn't cover it."], "caution": "Some of these results are doubtful; see the notes after them.", "structure": {"cell": {"a": 7.92, "c": 22.533}, "sites": [["Ba", "9b", 0.0029, 0.339, 0], ["Ba", "9b", 0.0254, 0.677, 0.4957], ["Pd", "3a", 0, 0, 0.4161], ["Pd", "3a", 0, 0, 0.9203], ["Pt", "3a", 0, 0, 0.7434], ["Au", "3a", 0, 0, 0.2425]], "relaxed_in": "r²SCAN", "starting_structure": "a calculated one from the Alexandria database"}, "values": {"sites": {"Ba1": {"Vzz_1e21_V_per_m2": 6.49, "asymmetry": 0.93, "isotope": "137Ba", "quadrupole_coupling_size_MHz": 37.0, "highest_NQR_line_MHz": 21.0}, "Ba2": {"Vzz_1e21_V_per_m2": 5.76, "asymmetry": 0.75, "isotope": "137Ba", "quadrupole_coupling_size_MHz": 32.8, "highest_NQR_line_MHz": 17.9}, "Pd1": {"Vzz_1e21_V_per_m2": -1.59, "asymmetry": 0.0, "isotope": "105Pd", "quadrupole_coupling_size_MHz": 25.3, "highest_NQR_line_MHz": 7.6}, "Pd2": {"Vzz_1e21_V_per_m2": -0.33, "asymmetry": 0.0, "isotope": "105Pd", "quadrupole_coupling_size_MHz": 5.21, "highest_NQR_line_MHz": 1.56}, "Pt": {"Vzz_1e21_V_per_m2": -3.24, "asymmetry": 0.0}, "Au": {"Vzz_1e21_V_per_m2": -5.2, "asymmetry": 0.0, "Vzz_axis": "along c", "isotope": "197Au", "quadrupole_coupling_size_MHz": 68.7, "highest_NQR_line_MHz": 34.4}}}, "ground_state": {"method": "r²SCAN", "program": "our DFT code", "energy_above_hull_meV_per_atom": 42, "magnetic_order": "none"}, "notes_on_the_results": {"notes": ["By Löwdin's projections in our DFT code, Au's d orbitals hold 9.73 electrons, and dxy + dx²−y² − (dxz + dyz)/2 − dz² is 0.00, with z along the axis of Vzz. These counts move charge from anions to cations, so they compare only between sites with like neighbours, and to about 0.03 electron. A positive imbalance makes Vzz more positive, but uneven p orbitals, which aren't counted, often outweigh it.", "The gradient at Pd1, Pd2 and Pt is what is left of large parts that cancel. In our repeats of gradients over 0.3 × 10²¹ V/m² that passed our other checks, our DFT code's and VASP's sizes differed by over a quarter at 3 of 36 sites of Pd.", "The gradient at Au is less sure than the known error says. Those of linear gold(I) were 11 to 38% too small, and those of square-planar gold(III) up to 1.9 mm/s off, most of all where the measured one is near zero.", "At Ba1, Ba2, Pd1, Pd2 and Pt, a coarser mesh of k-points may change the gradient by up to a quarter, or by 0.04 × 10²¹ V/m² where it is small.", "Where the asymmetry is near 1, Vzz's sign and axis say little."]}, "run_times": {"this_property": ["Our DFT code, r²SCAN single point with electric field gradients (10 atoms, 11×11×11 k-mesh): 2.7 min on 16 vCPUs (Intel Xeon).", "Our DFT code, r²SCAN single point with electric field gradients on a coarser k-mesh as a check (10 atoms, 448 k-points): 2.3 min on 4 vCPUs (Intel Xeon).", "Our DFT code, r²SCAN single point (10 atoms, 245 k-points): 23 s on 16 vCPUs (AMD EPYC).", "Together these used 58 vCPU-minutes."]}}